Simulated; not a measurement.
{"formula": "LaCr4C4", "space_group": "I4/m", "property": "magnetocrystalline anisotropy and orbital moments", "method": {"name": "r²SCAN with spin–orbit coupling, in the projected form, by second variation, summed by tetrahedra, without the spins' canting", "program": "dft", "known_error": "On 20 ferromagnetic metals in our tests, given their measured structures and orders, it had the measured easy direction for 16 and the anisotropy constant within a factor of two for 10, but another order can reverse its sign. r²SCAN has no unique form for spins that can tilt. On 60 random magnets with small cells, in the DFT code but with smearing, older PAW data and coarser k-meshes, the spin–orbit part in its multicollinear form, which we trust less, differed from the projected form's by a median of 21%, and had the other sign for 6."}, "notes": ["The anisotropy is for 0 K, and includes the dipolar energy. We haven't tested the orbital moments against measurements.", "The remaining notes are on the crystal's structure and ground state.", "r²SCAN puts the magnetic metals Cr, Fe and Co too low in energy beside many of their compounds, so one that has been made can seem unstable, most of all where that element is among its competing phases.", "r²SCAN can give a metal moments that are too large, or that the real one lacks, and can choose the wrong order."], "caution": "The crystal's structure or ground state is in some doubt; see the notes after the results.", "structure": {"cell": {"a": 7.914, "c": 3.321}, "sites": [["La", "2a", 0, 0, 0], ["Cr", "8h", 0.1783, 0.3649, 0], ["C", "8h", 0.2435, 0.6006, 0]], "relaxed_in": "r²SCAN", "starting_structure": "a calculated one from the Open Quantum Materials Database"}, "values": {"anisotropy_constant_MJ_per_m3": 0.4, "anisotropy_energy_meV_per_magnetic_atom": 0.064, "easy_axis": "[0.86 1 0]", "hard_axis": "[1 −0.86 0]", "direction_is_clear_of_the_k_point_error": true, "orbital_moments_μB": {"spins along [0.86 1 0]": {"Cr": 0.001}, "spins along c": {"Cr": -0.006}}}, "ground_state": {"method": "r²SCAN", "program": "dft", "energy_above_hull_meV_per_atom": 26, "magnetic_order": "antiferromagnetic"}, "notes_on_the_results": {"notes": ["In the calculated order, spins are opposed in half of the Cr–Cr pairs at 2.71 Å and in none at 3.00 Å. The real crystal's pattern can be another.", "Spin–orbit coupling is added to the collinear state by second variation. In r²SCAN the spin moments within atomic spheres are Cr ±1.44 and ±0.81; C ±0.15 and ±0.08 μB.", "The easiest direction is [0.86 1 0]. Spins along c cost 0.064 meV per magnetic atom more, and along [1 −0.86 0], the hardest, 0.074. The barrier between the first two is K = 0.397 MJ/m³, to within about 0.011 from the k-points and how they are summed. The order has less symmetry than the crystal, and this is for the domain whose spins are reversed by the shortest step along [111] and kept by that along [1 −1 1].", "In meV per magnetic atom, the energy along c less that along [0.86 1 0] is made of +0.078 from spin–orbit coupling in second variation with smearing, +0.004 from removing the smearing and −0.018 from the dipolar fields between the atoms (without a sample's shape). Half the change in each element's spin–orbit energy is La +0.001, Cr +0.076, C +0.001. That splits what two elements cause together equally between them, and would add up to the first part if second order were exact.", "Orbital moments are means over a site's atoms, projected on orthogonalised (Löwdin) atomic orbitals, in second variation, and positive where parallel to the atom's spin.", "The dipolar part is summed over the spin density of the run without spin–orbit coupling. It leaves out each atom's field on itself, taking an atom to be all the points that lie nearest to it. With touching spheres as the atoms, it would be −0.017 meV per magnetic atom, in place of −0.018.", "In its projected form, r²SCAN sees the spin density only along the direction that is being tested, so a tilt of the spins away from that direction has no exchange field. Symmetry lets the spins cant when they lie along some of these directions. The projected form leaves out the energy of that canting, which can exceed the whole anisotropy, and reverse its sign.", "The finest k-mesh has 1,536 points. The directions' energies are summed on it by tetrahedra, which have no smearing but converge more slowly with the k-mesh. The density, the spin and orbital moments and the elements' shares have a Gaussian smearing of 0.1 eV. The PAW data and the cutoff, of 528 eV, are the defaults of the DFT code.", "The remaining notes are on the crystal's structure and ground state.", "In its magnetic order, a distortion strains the crystal by up to 1.0% and shifts atoms by up to 0.04 Å, which is averaged out in the structure that is given."]}, "run_times": {"this_property": ["r²SCAN single point (18 atoms, 192 k-points, spin-polarised): 75 s on 8 vCPUs (Intel Xeon).", "NumPy and SciPy, dipolar sum over the spin density: 13 s on 8 vCPUs (Intel Xeon).", "r²SCAN single point with force-theorem magnetic anisotropy, continued from the converged state, 2 runs (18 atoms, 192 k-points, spin-polarised): 3.5 min and 12 min (1,536-point k-mesh for the non-self-consistent bands) on 8 vCPUs (Intel Xeon).", "Together these used 2.3 vCPU-hours."]}}